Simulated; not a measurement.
{"material": "NbIr on Ge(111)", "family": "metallic compounds on silicon and germanium", "design": {"semiconductor": "Ge", "face": "(111)", "contact": "NbIr"}, "name": "NbIr on Ge(111)", "semiconductor": "Ge", "semiconductor_face": "(111)", "contact": "NbIr", "contact_structure": "relaxed from COD 2310164", "contact_space_group": "P4/mmm", "spin": "none, so any magnetic order is left out", "terminating_element": null, "segregated_element": null, "method": "Periodic cells of alternating semiconductor and contact, each with two interfaces and its own orientation of the contact, which takes the strain. The learned potential PET-MAD chose each cell's endings and arrangement. Our DFT code then relaxed all but the semiconductor's middle in r²SCAN (PAW, 480 eV). A barrier joins r²SCAN's Fermi level to the bulk's HSE06 band edges through the electrostatic potential in that middle, with spin–orbit coupling in the valence edge. It and the interface energy are means of the cell's two interfaces. The interface energy is against the bulk semiconductor and the strained contact, whose strain energy is the learned potential's, at the chemical potentials given, which are in the middle of any range that is left free, and against the pure element for any added atoms. That with no reservoir has each cell at the potentials that favour it least, of those that the two crystals allow. A relaxation has settled once its forces are under 0.12 eV/Å and the next step promises under 0.03 eV, or once they are under 0.35 eV/Å and two steps have gained under 0.03 eV.", "check_against_measurements": {"summary": "This method failed its comparison with measurements on such contacts. Against published barriers of 12 compound contacts on Si and Ge, half of them sputtered nitrides and most with one reading, it was 0.30 eV off (root mean square). The difference between two contacts was 0.36 eV off, which is worse than the 0.26 eV of predicting none, and had the right sign in only 7 of 18 pairs that differ by 0.2 eV or more. Three of the nitrides, including the worst miss, had an amorphous layer at the interface, which the calculation lacks, but it fails without them too. SiGe and interface energies are unchecked. So these values are this method's, and aren't known to be a real contact's.", "properties": {}}, "known_limit": "In the comparison with measurements, six of the seven contacts on Ge whose electron barriers were calculated under 0.35 eV measure 0.49 to 0.60 eV. So a low calculated electron barrier on Ge, or a high one for holes, is probably not a real contact's.", "notes": ["with one cell, the barrier is that of the arrangement found, and another search could give a different one", "every interface is clean and at 0 K; the search lets the outer 3 to 4 Å of each crystal mix, which for a reactive metal can take up most or all of the contact, as that may be only 11 Å thick", "the search is short and can miss the lowest arrangement, and the barriers have no image lowering or band bending", "the k-mesh is shifted to leave out the zone's centre, so states at a band's very edge aren't sampled; a negative barrier means that the Fermi level lies in the band, and its size is rough", "VASP supplied the band edges' small steps from the k-mesh to the true extrema, and the spin–orbit shift"], "electron_barrier_eV": 0.57, "hole_barrier_eV": 0.09, "hse06_band_gap_eV": 0.65, "interface_energy_J_per_m2": 0.6, "interface_energy_with_no_reservoir_J_per_m2": 1.16, "values_are": "means over the cells", "cells_without_a_result": 0, "barrier_standard_error_eV": 0.14, "barrier_standard_error_is": "from the 0.14 eV by which such a contact's cells usually scatter", "chemical_potentials_against_the_elements_eV": {"Ge": 0.0, "Nb": -0.59, "Ir": -0.59}, "cells": [{"contact_face": "(001)", "contact_strains_percent": [3.1, -0.8], "area_angstrom2": 83.7, "formula": "Ge89Ir40Nb30", "electron_barrier_eV": 0.57, "hole_barrier_eV": 0.09, "interface_energy_J_per_m2": 0.6, "k_mesh": [4, 4, 1], "largest_force_eV_per_angstrom": 0.097, "relaxation_settled": true, "thickest_mixed_layer_angstrom": 0.0, "contact_atoms": 70, "contact_atoms_over_3.6_angstrom_from_the_semiconductors": 34, "structure_from_the_learned_potential": {"lattice_angstrom": [[-8.027, 0.0, 0.0], [2.007, -10.427, 0.0], [2.003, 1.553, 36.886]], "species": ["Nb", "Nb", "Nb", "Nb", "Nb", "Nb", "Nb", "Nb", "Nb", "Nb", "Ir", "Ir", "Ir", "Ir", "Ir", "Ir", "Ir", "Ir", "Ir", "Ir", "Ge", "Ge", "Ge", "Ge", "Ge", "Ge", "Ge", "Ge", "Ge", "Ge", "Ge", "Ge", "Ge", "Ge", "Ge", "Ge", "Ge", "Ge", "Ge", "Ge", "Ge", "Ge", "Ge", "Ge", "Ge", "Ge", "Ge", "Ge", "Ge", "Ge", "Ge", "Ge", "Ge", "Ge", "Ge", "Ge", "Ge", "Ge", "Ge", "Ge", "Ge", "Ge", "Ge", "Ge", "Ge", "Ge", "Ge", "Ge", "Ge", "Ge", "Ge", "Ge", "Ge", "Ge", "Ge", "Ge", "Ge", "Ge", "Ge", "Ge", "Ge", "Ge", "Ge", "Ge", "Ge", "Ge", "Ge", "Ge", "Ge", "Ge", "Ge", "Ge", "Ge", "Ge", "Ge", "Ge", "Ge", "Ge", "Ge", "Ge", "Ge", "Ge", "Ge", "Ge", "Ge", "Ge", "Ge", "Ge", "Ge", "Ir", "Ir", "Ir", "Ir", "Ir", "Ir", "Ir", "Ir", "Ir", "Ir", "Nb", "Nb", "Nb", "Nb", "Nb", "Nb", "Nb", "Nb", "Nb", "Nb", "Ir", "Ir", "Ir", "Ir", "Ir", "Ir", "Ir", "Ir", "Ir", "Ir", "Nb", "Nb", "Nb", "Nb", "Nb", "Nb", "Nb", "Nb", "Nb", "Nb", "Ir", "Ir", "Ir", "Ir", "Ir", "Ir", "Ir", "Ir", "Ir", "Ir"], "cartesian_positions_angstrom": [[0.008, -2.659, -14.628], [-4.012, -2.66, -14.628], [-6.014, -0.311, -14.651], [-2.003, -0.312, -14.65], [-6.012, -8.487, -14.584], [-2.001, -8.488, -14.582], [-6.015, -4.688, -14.525], [-2.003, -4.688, -14.523], [-4.009, -6.569, -14.516], [0.006, -6.569, -14.516], [0.005, -0.378, -12.992], [-4.008, -0.378, -12.99], [-6.015, -2.442, -12.763], [-2.002, -2.442, -12.766], [-4.007, -8.725, -12.618], [0.007, -8.725, -12.618], [0.006, -4.524, -12.484], [-4.008, -4.524, -12.483], [-6.014, -6.621, -12.444], [-2.001, -6.621, -12.444], [0.005, -2.078, -11.23], [-4.007, -2.081, -11.229], [-6.013, -9.209, -11.159], [-2.0, -9.208, -11.158], [-2.002, -4.316, -11.042], [-6.016, -4.317, -11.041], [0.006, -6.775, -11.009], [-4.008, -6.775, -11.008], [0.006, -2.26, -7.917], [-4.009, -2.261, -7.916], [-6.014, -10.282, -8.789], [-2.0, -10.282, -8.789], [-6.016, -3.532, -8.659], [-2.001, -3.53, -8.66], [0.004, -6.912, -8.543], [-4.008, -6.914, -8.543], [0.006, -9.246, -7.787], [-4.007, -9.248, -7.787], [-2.003, -5.778, -7.732], [-6.015, -5.779, -7.732], [0.0, -2.317, -5.325], [0.0, -9.268, -5.325], [-4.013, -2.317, -5.325], [-4.013, -9.268, -5.325], [-6.02, -5.793, -5.325], [-2.007, -5.793, -5.325], [-6.02, -1.158, -4.506], [-6.02, -8.11, -4.506], [-2.007, -1.158, -4.506], [-2.007, -8.11, -4.506], [-4.013, -4.634, -4.506], [0.0, -4.634, -4.506], [-6.02, -1.158, -2.048], [-6.02, -8.11, -2.048], [-2.007, -1.158, -2.048], [-2.007, -8.11, -2.048], [-4.013, -4.634, -2.048], [0.0, -4.634, -2.048], [-4.013, 0.0, -1.229], [-4.013, -6.951, -1.229], [0.0, 0.0, -1.229], [0.0, -6.951, -1.229], [-2.007, -3.476, -1.229], [-6.02, -3.476, -1.229], [-4.013, 0.0, 1.229], [-4.013, -6.951, 1.229], [0.0, 0.0, 1.229], [0.0, -6.951, 1.229], [-2.007, -3.476, 1.229], [-6.02, -3.476, 1.229], [0.0, -9.268, 2.048], [-2.007, -5.793, 2.048], [-4.013, -9.268, 2.048], [-6.02, -5.793, 2.048], [0.0, -2.317, 2.048], [-4.013, -2.317, 2.048], [0.0, -9.268, 4.506], [-2.007, -5.793, 4.506], [-4.013, -9.268, 4.506], [-6.02, -5.793, 4.506], [0.0, -2.317, 4.506], [-4.013, -2.317, 4.506], [-6.02, -8.11, 5.325], [0.0, -4.634, 5.325], [-2.007, -8.11, 5.325], [-4.013, -4.634, 5.325], [-6.02, -1.158, 5.325], [-2.007, -1.158, 5.325], [-6.029, -8.111, 7.739], [-1.999, -8.118, 7.74], [-0.002, -4.628, 7.776], [-4.016, -4.676, 7.77], [-4.014, -6.994, 8.551], [-0.002, -6.957, 8.556], [-6.024, -10.35, 8.703], [-2.005, -10.36, 8.69], [-5.999, -3.612, 8.768], [-2.035, -3.615, 8.768], [-6.021, -1.193, 7.926], [-2.007, -1.198, 7.924], [-4.008, -7.072, 11.019], [-0.006, -7.093, 11.035], [-6.019, -9.411, 11.084], [-2.007, -9.489, 11.062], [-1.874, -4.721, 11.126], [-4.009, -2.884, 11.073], [-6.152, -4.712, 11.128], [-1.843, -1.158, 11.2], [-6.18, -1.166, 11.205], [-2.01, -7.16, 12.481], [-6.018, -7.15, 12.484], [-4.008, -9.256, 12.528], [-0.005, -9.258, 12.537], [-4.014, -5.038, 12.523], [0.001, -5.06, 12.692], [-4.013, -0.913, 12.753], [0.0, -0.904, 12.871], [-1.99, -2.978, 12.91], [-6.035, -2.979, 12.922], [-4.008, -7.186, 14.567], [-0.007, -7.174, 14.575], [-2.01, -9.095, 14.583], [-6.015, -9.1, 14.58], [-2.034, -5.249, 14.617], [-5.991, -5.247, 14.623], [-4.007, -3.074, 14.661], [-5.977, -0.753, 14.679], [-0.003, -3.07, 14.698], [-2.047, -0.757, 14.681], [-4.01, -5.09, 16.569], [-4.011, -0.887, 16.509], [-6.015, -2.986, 16.497], [0.001, -5.093, 16.553], [-2.006, -7.165, 16.592], [-4.012, -9.22, 16.555], [0.003, -0.882, 16.479], [-2.007, -2.989, 16.504], [-6.017, -7.165, 16.583], [0.004, -9.222, 16.55], [-6.027, -5.051, 18.443], [-6.03, -0.884, 18.465], [0.003, -2.921, 18.435], [-1.998, -5.052, 18.445], [-4.017, -7.214, 18.487], [-6.021, -9.298, 18.492], [-1.996, -0.886, 18.465], [-4.016, -2.923, 18.442], [0.007, -7.215, 18.485], [-2.004, -9.299, 18.494], [-4.01, -5.06, 20.325], [-4.011, -0.924, 20.435], [-6.018, -3.012, 20.354], [0.003, -5.06, 20.331], [-2.002, -7.135, 20.385], [-4.01, -9.246, 20.45], [0.003, -0.925, 20.442], [-2.003, -3.012, 20.352], [-6.016, -7.135, 20.39], [0.003, -9.246, 20.45]]}, "structure_relaxed_in_r2scan": {"lattice_angstrom": [[-8.027, 0.0, 0.0], [2.007, -10.427, 0.0], [2.008, 1.604, 36.863]], "species": ["Nb", "Nb", "Nb", "Nb", "Nb", "Nb", "Nb", "Nb", "Nb", "Nb", "Ir", "Ir", "Ir", "Ir", "Ir", "Ir", "Ir", "Ir", "Ir", "Ir", "Ge", "Ge", "Ge", "Ge", "Ge", "Ge", "Ge", "Ge", "Ge", "Ge", "Ge", "Ge", "Ge", "Ge", "Ge", "Ge", "Ge", "Ge", "Ge", "Ge", "Ge", "Ge", "Ge", "Ge", "Ge", "Ge", "Ge", "Ge", "Ge", "Ge", "Ge", "Ge", "Ge", "Ge", "Ge", "Ge", "Ge", "Ge", "Ge", "Ge", "Ge", "Ge", "Ge", "Ge", "Ge", "Ge", "Ge", "Ge", "Ge", "Ge", "Ge", "Ge", "Ge", "Ge", "Ge", "Ge", "Ge", "Ge", "Ge", "Ge", "Ge", "Ge", "Ge", "Ge", "Ge", "Ge", "Ge", "Ge", "Ge", "Ge", "Ge", "Ge", "Ge", "Ge", "Ge", "Ge", "Ge", "Ge", "Ge", "Ge", "Ge", "Ge", "Ge", "Ge", "Ge", "Ge", "Ge", "Ge", "Ge", "Ir", "Ir", "Ir", "Ir", "Ir", "Ir", "Ir", "Ir", "Ir", "Ir", "Nb", "Nb", "Nb", "Nb", "Nb", "Nb", "Nb", "Nb", "Nb", "Nb", "Ir", "Ir", "Ir", "Ir", "Ir", "Ir", "Ir", "Ir", "Ir", "Ir", "Nb", "Nb", "Nb", "Nb", "Nb", "Nb", "Nb", "Nb", "Nb", "Nb", "Ir", "Ir", "Ir", "Ir", "Ir", "Ir", "Ir", "Ir", "Ir", "Ir"], "cartesian_positions_angstrom": [[0.012, -2.672, -14.653], [-4.025, -2.672, -14.654], [-6.014, -0.287, -14.651], [-2.005, -0.3, -14.654], [-6.01, -8.529, -14.578], [-2.001, -8.53, -14.57], [-6.016, -4.759, -14.521], [-2.008, -4.757, -14.52], [-4.009, -6.657, -14.508], [0.007, -6.656, -14.505], [0.002, -0.42, -12.988], [-4.009, -0.423, -12.982], [-6.017, -2.489, -12.798], [-2.001, -2.49, -12.805], [-4.008, -8.776, -12.543], [0.005, -8.777, -12.538], [0.006, -4.557, -12.498], [-4.008, -4.557, -12.497], [-6.013, -6.64, -12.483], [-2.001, -6.639, -12.476], [0.003, -2.141, -11.253], [-4.005, -2.151, -11.255], [-6.013, -9.348, -11.103], [-2.002, -9.343, -11.103], [-2.0, -4.334, -11.051], [-6.017, -4.335, -11.05], [0.009, -6.802, -11.005], [-4.009, -6.801, -11.005], [0.003, -2.266, -7.938], [-4.01, -2.264, -7.942], [-6.021, -10.279, -8.714], [-2.007, -10.274, -8.713], [-6.017, -3.526, -8.68], [-2.003, -3.525, -8.681], [0.005, -6.897, -8.554], [-4.009, -6.897, -8.554], [-0.0, -9.228, -7.769], [-4.016, -9.228, -7.769], [-2.002, -5.767, -7.729], [-6.015, -5.767, -7.728], [0.0, -2.317, -5.325], [0.0, -9.268, -5.325], [-4.013, -2.317, -5.325], [-4.013, -9.268, -5.325], [-6.02, -5.793, -5.325], [-2.007, -5.793, -5.325], [-6.02, -1.158, -4.506], [-6.02, -8.11, -4.506], [-2.007, -1.158, -4.506], [-2.007, -8.11, -4.506], [-4.013, -4.634, -4.506], [0.0, -4.634, -4.506], [-6.02, -1.158, -2.048], [-6.02, -8.11, -2.048], [-2.007, -1.158, -2.048], [-2.007, -8.11, -2.048], [-4.013, -4.634, -2.048], [0.0, -4.634, -2.048], [-4.013, 0.0, -1.229], [-4.013, -6.951, -1.229], [0.0, 0.0, -1.229], [0.0, -6.951, -1.229], [-2.007, -3.476, -1.229], [-6.02, -3.476, -1.229], [-4.013, 0.0, 1.229], [-4.013, -6.951, 1.229], [0.0, 0.0, 1.229], [0.0, -6.951, 1.229], [-2.007, -3.476, 1.229], [-6.02, -3.476, 1.229], [0.0, -9.268, 2.048], [-2.007, -5.793, 2.048], [-4.013, -9.268, 2.048], [-6.02, -5.793, 2.048], [0.0, -2.317, 2.048], [-4.013, -2.317, 2.048], [0.0, -9.268, 4.506], [-2.007, -5.793, 4.506], [-4.013, -9.268, 4.506], [-6.02, -5.793, 4.506], [0.0, -2.317, 4.506], [-4.013, -2.317, 4.506], [-6.02, -8.11, 5.325], [0.0, -4.634, 5.325], [-2.007, -8.11, 5.325], [-4.013, -4.634, 5.325], [-6.02, -1.158, 5.325], [-2.007, -1.158, 5.325], [-6.029, -8.114, 7.741], [-2.0, -8.11, 7.738], [-0.002, -4.626, 7.772], [-4.014, -4.669, 7.759], [-4.017, -6.987, 8.559], [0.001, -6.955, 8.565], [-6.026, -10.355, 8.712], [-2.004, -10.348, 8.699], [-5.999, -3.587, 8.716], [-2.033, -3.594, 8.721], [-6.025, -1.172, 7.932], [-2.006, -1.181, 7.929], [-4.013, -7.057, 11.023], [-0.001, -7.091, 11.035], [-6.017, -9.41, 11.098], [-2.009, -9.514, 11.074], [-1.876, -4.647, 11.094], [-4.002, -2.829, 11.05], [-6.15, -4.608, 11.1], [-1.764, -1.144, 11.227], [-6.257, -1.163, 11.232], [-2.008, -7.183, 12.499], [-6.02, -7.164, 12.521], [-4.011, -9.268, 12.532], [-0.004, -9.27, 12.536], [-4.013, -4.999, 12.469], [0.003, -5.071, 12.637], [-4.012, -0.939, 12.77], [0.004, -0.883, 13.015], [-1.996, -2.97, 12.932], [-6.023, -2.974, 12.971], [-3.991, -7.152, 14.558], [-0.026, -7.126, 14.56], [-2.007, -9.046, 14.579], [-6.009, -9.046, 14.582], [-2.046, -5.269, 14.604], [-5.983, -5.269, 14.609], [-3.989, -3.138, 14.672], [-5.899, -0.758, 14.696], [-0.013, -3.116, 14.692], [-2.114, -0.761, 14.697], [-4.009, -5.098, 16.588], [-4.006, -0.889, 16.52], [-6.008, -2.987, 16.46], [0.002, -5.101, 16.546], [-2.006, -7.161, 16.601], [-4.01, -9.216, 16.512], [0.004, -0.883, 16.379], [-2.012, -2.99, 16.492], [-6.019, -7.154, 16.562], [0.005, -9.216, 16.5], [-6.039, -5.013, 18.437], [-6.052, -0.88, 18.445], [0.021, -2.886, 18.422], [-1.98, -5.005, 18.439], [-4.036, -7.239, 18.473], [-6.02, -9.324, 18.461], [-1.959, -0.878, 18.448], [-4.023, -2.886, 18.447], [0.023, -7.228, 18.465], [-1.998, -9.322, 18.475], [-4.007, -5.058, 20.316], [-4.012, -0.913, 20.452], [-6.018, -3.008, 20.386], [0.004, -5.054, 20.334], [-2.002, -7.115, 20.346], [-4.005, -9.237, 20.439], [0.002, -0.918, 20.466], [-2.001, -3.007, 20.377], [-6.017, -7.119, 20.37], [0.001, -9.234, 20.437]]}}], "notes_on_the_results": {"notes": ["the search could add or remove atoms at the chemical potentials given, as if from a reservoir, and the interface energy includes what that gained; had the two crystals been their only source, with pure elements left over, the same cells would give 1.16 J/m², or less if those elements reacted in turn"]}, "run_times": ["structure search with the learned potential PET-MAD (159 atoms): 634 s on 16 vCPUs (Intel Xeon).", "r²SCAN relaxation in our DFT code (159 atoms): 468 s on 16 vCPUs (Intel Xeon).", "r²SCAN single point in our DFT code (159 atoms): 501 s on 60 vCPUs (AMD EPYC)."]}